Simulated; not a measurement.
{"formula": "Ba2Nb6O15(TeO3)2", "space_group": "C2/m", "property": "lattice thermal conductivity", "of": {"temperature_K": 300}, "method": {"name": "harmonic phonons by finite displacements in r²SCAN", "program": "Our DFT code for the forces and phonopy 4.13 for the interpolation, with our own scripts for the force constants and sums", "known_error": "In our tests of r²SCAN, 11 of 136 crystals with a measured structure had an imaginary mode, and in 7 crystals whose lowest mode was at 20i to 73i cm⁻¹, VASP's lay within 9 cm⁻¹ of it."}, "notes": ["Wavevectors q are in the reciprocal axes of the conventional cell.", "The values leave out spin–orbit coupling.", "The remaining notes are on the crystal's structure and ground state.", "The gap in r²SCAN is typically 20 to 30% too narrow, by our tests."], "caution": "Some of these results are doubtful; see the notes after them.", "structure": {"cell": {"a": 16.757, "b": 5.705, "c": 9.645, "beta": 96.78}, "sites": [["Ba", "4i", 0.1393, 0, 0.5285], ["Nb", "4i", 0.0982, 0, 0.9155], ["Nb", "4i", 0.3234, 0, 0.8308], ["Nb", "4i", 0.4808, 0, 0.3369], ["Te", "4i", 0.2746, 0, 0.2493], ["O", "2a", 0, 0, 0], ["O", "4h", 0, 0.2788, 0.5], ["O", "4i", 0.2095, 0, 0.8496], ["O", "4i", 0.358, 0, 0.3975], ["O", "4i", 0.4183, 0, 0.7209], ["O", "8j", 0.0659, 0.2408, 0.7788], ["O", "8j", 0.145, 0.2489, 0.0535], ["O", "8j", 0.2183, 0.2407, 0.331]], "relaxed_in": "r²SCAN", "starting_structure": "a measured one from the Crystallography Open Database"}, "values": {"conductivity_W_per_m_K": null}, "ground_state": {"method": "r²SCAN", "program": "our DFT code", "energy_above_hull_meV_per_atom": 0, "magnetic_order": "none"}, "notes_on_the_results": {"notes": ["No conductivity was calculated, since the Boltzmann equation needs every phonon to be real.", "There are imaginary modes at 5 of the 6 wavevectors that were calculated. The lowest calculated mode is 45i cm⁻¹ at q = (1, 0, 1/2). It has 90% of its kinetic energy on O. O moves furthest. So the crystal would distort at 0 K, unless zero-point motion prevents it. Heat can make such a structure stable, which harmonic phonons can't show."]}, "run_times": {"this_property": ["Our DFT code, r²SCAN single point, 240 runs: from 9 s (31 atoms, 48 k-points) to 80 s (62 atoms, 24 k-points) on 16 vCPUs, summing to 2.8 h.", "Our DFT code, r²SCAN DFPT permittivity and Born charges with their ground state (31 atoms, 36 k-points, further k-points of its own for the field's response): 57 s on 16 vCPUs (AMD EPYC).", "phonopy, phonon spectrum and thermal properties from given force constants (31 atoms): 15 s on 4 vCPUs (AMD EPYC).", "phonopy, phonon density of states from given force constants (31 atoms): 6 s on 4 vCPUs (AMD EPYC).", "Together these used 46 vCPU-hours."]}}